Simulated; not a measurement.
{"formula": "WMnAs2", "space_group": "Pmn2_1", "property": "electric field gradients and quadrupole couplings", "method": {"name": "r²SCAN", "program": "dft", "known_error": "In our tests on 74 crystals, none a known magnet or with a U, 83 quadrupole couplings lay typically 10% from the measured ones, but small ones can be far off, and in four salts with nearly degenerate d orbitals Fe's Mössbauer splittings were mostly 1.6 to 3 times too large."}, "notes": ["The gradients are for atoms at rest. Vzz is the tensor's principal value of largest size. A coupling is the size of eQVzz/h, for the isotope's tabulated quadrupole moment Q (Stone, IAEA, INDC(NDS)-0833, 2021). A site's number counts its element's sites in the structure's order.", "Spin–orbit coupling is left out, which can move the gradients at and beside W. In our tests it moved some heavy elements' by next to nothing, and Bi's in Bi₂Se₃ by over half.", "We haven't compared a gradient at W with measurement, so the known error doesn't cover it.", "The gradients are those of the magnetic state, whose order, uneven filling of the orbitals or slight distortion can give a site a gradient or an asymmetry that the structure's symmetry forbids. Where it makes a site's atoms differ, the largest is given. An NQR line leaves out the hyperfine field of that order, which would split it.", "The remaining notes are on the crystal's structure and ground state.", "r²SCAN can give a metal moments that are too large, or that the real one lacks, and can choose the wrong order."], "caution": "Some of these results are doubtful; see the notes after them.", "values": {"sites": {"W": {"Vzz_1e21_V_per_m2": 12.8, "asymmetry": 0.56}, "Mn": {"Vzz_1e21_V_per_m2": 1.41, "asymmetry": 0.16, "isotope": "55Mn", "quadrupole_coupling_size_MHz": 11.3, "highest_NQR_line_MHz": 3.36}, "As1": {"Vzz_1e21_V_per_m2": 1.84, "asymmetry": 0.21, "Vzz_axis": "at 70° to its shortest bond (to Mn)", "isotope": "75As", "quadrupole_coupling_size_MHz": 13.8, "highest_NQR_line_MHz": 6.97}, "As2": {"Vzz_1e21_V_per_m2": -11.4, "asymmetry": 0.62, "Vzz_axis": "towards a neighbouring W", "isotope": "75As", "quadrupole_coupling_size_MHz": 85.7, "highest_NQR_line_MHz": 45.5}}}, "structure": {"cell": {"a": 3.401, "b": 5.956, "c": 6.367}, "sites": [["W", "2a", 0, 0.2474, 0], ["Mn", "2a", 0, 0.747, 0.1195], ["As", "2a", 0, 0.0517, 0.3842], ["As", "2a", 0, 0.5498, 0.7332]], "relaxed_in": "r²SCAN", "starting_structure": "a calculated one from the Open Quantum Materials Database"}, "ground_state": {"method": "r²SCAN", "program": "dft", "energy_above_hull_meV_per_atom": 83, "magnetic_order": "ferromagnetic"}, "notes_on_the_results": {"notes": ["By Löwdin's projections, As1's p orbital along the axis of Vzz holds 1.21 electrons, and the two across it 1.27 each on average; As2's p orbital along the axis of Vzz holds 1.30 electrons, and the two across it 1.20 each on average. These counts move charge from anions to cations, so they compare only between sites with like neighbours, and to about 0.03 electron. In our tests an imbalance of under 0.2 electron followed the gradient poorly.", "At W and Mn, a coarser mesh of k-points may change the gradient by up to a quarter, or by 0.04 × 10²¹ V/m² where it is small."]}, "run_times": {"this_property": ["r²SCAN single point with electric field gradients, 2 runs (8 atoms, spin-polarised): 1.7 min (1,456 k-points) and 3.1 min (3,060 k-points) on 16 vCPUs (AMD EPYC).", "r²SCAN single point (8 atoms, 672 k-points, spin-polarised): 78 s on 16 vCPUs (AMD EPYC).", "Together these used 98 vCPU-minutes."]}}